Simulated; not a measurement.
{"formula": "C20H32Cl9In3P4", "space_group": "P1", "property": "orbital make-up of the electronic states", "method": {"name": "r²SCAN+rVV10, with Löwdin's projections of the states", "program": "our DFT code", "known_error": "In our tests on 61 crystals, our DFT code and VASP agreed within 0.05 eV on a centre and 1 point on a share nine times in ten, but another choice of orbitals often changes a share by 10 to 60% of itself, and typically moves a centre by 0.1 eV, or by 0.3 for an early metal's d and 0.7 for a metal's p."}, "notes": ["Our DFT code projects the states on free atoms' orbitals, made orthogonal by Löwdin's method, and our own script averages over energy, so counts and shares are approximate.", "A shell's centre is the mean energy of the middle 80% of its filled states, over all its element's atoms, and its marks are the means around their 10% and 90% points. Its count includes its share of the bonds, so a formally empty shell has one too.", "Energies are from the valence-band top, and states are counted down to −12 eV, or −17 for In 5s, In 5p, C 2p, P 3p and Cl 3p. A shell may have gaps between its marks, so its centre is a mean and needn't be a level. Weight in a distant band can pull a mark far out, and the centre too.", "The shares of the highest filled and the lowest empty state are means over any states that are degenerate with them. Those within 0.3 eV can differ, since a flatter band nearby can outweigh that state.", "The rest of the states lies in shells that aren't named, such as most elements' outer s, or in no orbital, as between the atoms.", "These states are calculated without spin–orbit coupling, which would split In 5p.", "The remaining notes are on the crystal's structure and ground state.", "The gap in r²SCAN+rVV10 is typically 20 to 30% too narrow, by our tests."], "structure": {"cell": {"a": 8.029, "b": 9.342, "c": 12.77, "alpha": 102.39, "beta": 93.37, "gamma": 93.09}, "sites": [["In", "1a", 0.0053, 0.0007, 0.003], ["In", "1a", 0.0903, 0.482, 0.5936], ["In", "1a", 0.6742, 0.3988, 0.4385], ["C", "1a", 0.1429, 0.5563, 0.8944], ["C", "1a", 0.1432, 0.0798, 0.4893], ["C", "1a", 0.1827, 0.6696, 0.1954], ["C", "1a", 0.2445, 0.7975, 0.2673], ["C", "1a", 0.2607, 0.54, 0.1924], ["C", "1a", 0.2935, 0.2166, 0.7036], ["C", "1a", 0.3234, 0.2236, 0.2418], ["C", "1a", 0.3582, 0.3481, 0.7741], ["C", "1a", 0.3729, 0.0871, 0.7035], ["C", "1a", 0.3844, 0.7954, 0.3358], ["C", "1a", 0.402, 0.536, 0.2608], ["C", "1a", 0.4318, 0.6636, 0.8003], ["C", "1a", 0.4649, 0.666, 0.3338], ["C", "1a", 0.5014, 0.3457, 0.8412], ["C", "1a", 0.5141, 0.0865, 0.7714], ["C", "1a", 0.5788, 0.2161, 0.8402], ["C", "1a", 0.5947, 0.3173, 0.1298], ["C", "1a", 0.6185, 0.8005, 0.5481], ["C", "1a", 0.8159, 0.7528, 0.3605], ["C", "1a", 0.9419, 0.1298, 0.6755], ["P", "1a", 0.1091, 0.2093, 0.6122], ["P", "1a", 0.2638, 0.5213, 0.7776], ["P", "1a", 0.4947, 0.3613, 0.2554], ["P", "1a", 0.6502, 0.6721, 0.4242], ["H", "1a", 0.0389, 0.0825, 0.4309], ["H", "1a", 0.0445, 0.469, 0.8867], ["H", "1a", 0.0734, 0.6713, 0.1416], ["H", "1a", 0.0864, 0.6606, 0.8977], ["H", "1a", 0.1497, 0.9685, 0.5022], ["H", "1a", 0.1829, 0.8984, 0.2692], ["H", "1a", 0.2226, 0.562, 0.9676], ["H", "1a", 0.2596, 0.1151, 0.4593], ["H", "1a", 0.2095, 0.4407, 0.1366], ["H", "1a", 0.2416, 0.2226, 0.1704], ["H", "1a", 0.2522, 0.2469, 0.3128], ["H", "1a", 0.3231, -0.0148, 0.6505], ["H", "1a", 0.3757, 0.1167, 0.2338], ["H", "1a", 0.3774, 0.766, 0.7935], ["H", "1a", 0.4326, 0.8963, 0.3908], ["H", "1a", 0.495, 0.6795, 0.8803], ["H", "1a", 0.5215, 0.635, 0.7396], ["H", "1a", 0.504, 0.7643, 0.5796], ["H", "1a", 0.5025, 0.3104, 0.0622], ["H", "1a", 0.5542, 0.4465, 0.8944], ["H", "1a", 0.5747, -0.0145, 0.7711], ["H", "1a", 0.6099, 0.9119, 0.5355], ["H", "1a", 0.6484, 0.2111, 0.1238], ["H", "1a", 0.6899, 0.2164, 0.8927], ["H", "1a", 0.6951, 0.3997, 0.1277], ["H", "1a", 0.725, 0.7985, 0.605], ["H", "1a", 0.7849, 0.8618, 0.3506], ["H", "1a", 0.8298, 0.6831, 0.2817], ["H", "1a", 0.8253, 0.1243, 0.6261], ["H", "1a", 0.929, 0.1993, 0.7545], ["H", "1a", 0.9328, 0.7593, 0.4098], ["H", "1a", 0.9715, 0.0202, 0.685], ["Cl", "1a", 0.0032, 0.2528, 0.992], ["Cl", "1a", 0.1088, 0.741, 0.5871], ["Cl", "1a", 0.2877, 0.9392, 0.0036], ["Cl", "1a", 0.3828, 0.4389, 0.5174], ["Cl", "1a", 0.6562, 0.1392, 0.4429], ["Cl", "1a", 0.7865, 0.4786, 0.642], ["Cl", "1a", 0.8468, 0.8507, 0.8531], ["Cl", "1a", 0.8867, 0.9811, 0.1656], ["Cl", "1a", 0.9774, 0.4028, 0.3901]], "relaxed_in": "r²SCAN+rVV10", "starting_structure": "a measured one from the Crystallography Open Database"}, "values": {"filled_shells": {"In 5s": {"electrons_per_atom": 0.9, "centre_eV": -6.31, "lower_mark_eV": -14.6, "upper_mark_eV": -4.0}, "In 5p": {"electrons_per_atom": 1.5, "centre_eV": null, "lower_mark_eV": null, "upper_mark_eV": -1.7}, "C 2p": {"electrons_per_atom": 3.3, "centre_eV": null, "lower_mark_eV": null, "upper_mark_eV": -1.4}, "P 3p": {"electrons_per_atom": 2.9, "centre_eV": null, "lower_mark_eV": null, "upper_mark_eV": -0.3}, "H 1s": {"electrons_per_atom": 0.6, "centre_eV": -4.93, "lower_mark_eV": -8.2, "upper_mark_eV": -2.9}, "Cl 3p": {"electrons_per_atom": 5.5, "centre_eV": -1.89, "lower_mark_eV": -3.8, "upper_mark_eV": -1.1}}, "shares_within_0.3_eV_of_the_valence_band_top_percent": {"P 3p": 46, "Cl 3p": 17, "C 2p": 16, "H 1s": 7, "In 5p": 5, "the rest": 9}, "shares_within_0.3_eV_of_the_conduction_band_bottom_percent": {"C 2p": 36, "In 5s": 25, "Cl 3p": 11, "P 3p": 9, "In 5p": 4, "H 1s": 2, "the rest": 13}, "shares_of_the_highest_filled_state_percent": {"P 3p": 46, "Cl 3p": 19, "C 2p": 17, "H 1s": 6, "In 5p": 3, "the rest": 9}, "shares_of_the_lowest_empty_state_percent": {"In 5s": 35, "Cl 3p": 14, "C 2p": 13, "P 3p": 10, "In 5p": 8, "H 1s": 4, "the rest": 16}}, "ground_state": {"method": "r²SCAN+rVV10", "program": "our DFT code", "energy_above_hull_meV_per_atom": 64, "magnetic_order": "none"}, "notes_on_the_results": {"notes": ["Part of In 5p lies far down, among the s bands, which pull its lower mark down to −14.9 eV, and can pull its centre too, which comes out at −6.27 eV, so neither is given as a value.", "Part of C 2p lies far down, among the s bands, which pull its lower mark down to −9.6 eV, and can pull its centre too, which comes out at −4.71 eV, so neither is given as a value.", "Part of P 3p lies far down, among the s bands, which pull its lower mark down to −11.5 eV, and can pull its centre too, which comes out at −4.19 eV, so neither is given as a value."]}, "run_times": {"this_property": ["Our DFT code, r²SCAN+rVV10 single point with density of states (68 atoms, 36 k-points, 210-point k-mesh for the density of states): 9.0 min on 16 vCPUs (AMD EPYC)."]}}